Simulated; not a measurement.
{"formula": "InSn5Te6", "space_group": "C2/m", "property": "plasma frequency and Fermi velocity", "method": {"name": "r²SCAN+rVV10", "program": "The DFT code and BoltzTraP2 26.3.1", "known_error": "In our tests on 28 metals, its plasma frequencies missed the measured ones by 13% in the median and were mostly too high, most of all in the magnets Fe and FeSn, at 1.7 and 2.6 times the measured."}, "notes": ["BoltzTraP2 interpolated the bands from 1241 irreducible k-points. The sums over the Fermi surface are at 300 K, without spin–orbit coupling. The plasma frequency is Drude's, unscreened. All electrons are taken to have one mean free path λ, which isn't calculated. Correlations that make electrons heavier are left out."], "structure": {"cell": {"a": 7.705, "b": 13.36, "c": 7.73, "beta": 109.3}, "sites": [["In", "2a", 0, 0, 0], ["Sn", "2d", 0, 0.5, 0.5], ["Sn", "4g", 0, 0.3347, 0], ["Sn", "4h", 0, 0.1691, 0.5], ["Te", "4i", 0.2496, 0, 0.7502], ["Te", "8j", 0.2501, 0.3332, 0.7498]], "relaxed_in": "r²SCAN+rVV10", "starting_structure": "a calculated one from the Alexandria database"}, "values": {"plasma_frequency_eV": 2.99, "rms_fermi_velocity_1e5_m_per_s": 5.88, "resistivity_times_mean_free_path_1e-16_ohm_m2": 35.2, "lowest_plasma_frequency_eV": 2.83, "highest_plasma_frequency_eV": 3.17, "resistivity_times_mean_free_path_along_best_axis_1e-16_ohm_m2": 31.3, "resistivity_times_mean_free_path_along_worst_axis_1e-16_ohm_m2": 39.5}, "ground_state": {"method": "r²SCAN+rVV10", "program": "dft", "energy_above_hull_meV_per_atom": 16, "magnetic_order": "none"}, "notes_on_the_results": {"notes": ["The plasma frequency is 3.17 eV at 2° from [10−1], 2.96 along b and 2.83 at 2° from [101], with a root mean square of 2.99. On their own k-mesh, these sums have 0.31 states per eV and atom at the Fermi level.", "The resistivity times λ is 31.3 × 10⁻¹⁶ Ω m² at 8° from [10−1], 35.8 along b and 39.5 at 9° from [101], with a harmonic mean of 35.2."]}, "run_times": {"this_property": ["r²SCAN+rVV10 single point with band energies, 7 runs (12 atoms, 5×5×5 k-mesh): from 13 s (bands at 68 k-points) to 71 s (bands at 1,241 k-points) on 16 vCPUs (AMD EPYC), summing to 4.1 min.", "BoltzTraP2, band interpolation and Boltzmann transport, 4 runs (12 atoms, 4 bands): from 3 s (68 irreducible k-points) to 7 s (1,241 irreducible k-points) on 4 vCPUs (Intel Xeon), summing to 17 s.", "Together these used 66 vCPU-minutes."]}}